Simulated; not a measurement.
{"formula": "In2(TeO3)3", "space_group": "Pnma", "property": "dielectric response", "method": {"name": "r²SCAN perturbation theory, at 0 K", "program": "dft", "known_error": "In our tests against measurements, in r²SCAN, electronic permittivities of main-group and closed-shell compounds were typically 4% too high (65 crystals), and static ones under 20 were 4% off (85, mostly measured at room temperature)."}, "notes": ["The indices and the reflectance, at normal incidence, hold well below the gap and above the vibrations, and the polarisability is by Clausius and Mossotti's relation. A single permittivity is a mean over directions, and the single index and the reflectance follow from the mean electronic permittivity. The principal indices are listed lowest first, and the birefringence is their spread.", "Tensors have x along a and y in the plane of a and b, and a Born tensor is that of the atom at its site's listed position, with a row for each direction of the field. An element's sites are numbered in the structure's order.", "The listed frequencies are harmonic, at Γ and transverse, with each degenerate set given once. Stability away from Γ wasn't calculated.", "The values leave out spin–orbit coupling.", "The remaining notes are on the crystal's structure and ground state.", "The gap in r²SCAN is typically 20 to 30% too narrow, by our tests."], "caution": "Some of these results are doubtful; see the notes after them.", "values": {"static_permittivity": 15.5, "electronic_permittivity": 4.45, "ionic_permittivity": 11.0, "refractive_index": 2.11, "principal_refractive_indices": [2.034, 2.135, 2.158], "birefringence": 0.124, "reflectance_below_the_gap": 0.127, "electronic_polarisability_Å3_per_formula_unit": 26.2, "static_permittivity_tensor": [[9.61, 0, 0], [0, 21.1, 0], [0, 0, 15.8]], "electronic_permittivity_tensor": [[4.14, 0, 0], [0, 4.56, 0], [0, 0, 4.66]], "born_charges_e": [{"site": "In", "mean": 3.56, "tensor": [[3.2, 0.18, 0.4], [0.07, 3.95, -0.29], [0.38, 0.25, 3.53]]}, {"site": "Te1", "mean": 3.92, "tensor": [[3.39, 0, 1.34], [0, 4.53, 0], [1.42, 0, 3.84]]}, {"site": "Te2", "mean": 4.43, "tensor": [[3.89, 0.28, 0.29], [0.44, 4.36, -0.45], [0, -0.44, 5.04]]}, {"site": "O1", "mean": -2.47, "tensor": [[-2.75, 0, -0.26], [0, -2.48, 0], [-1.24, 0, -2.17]]}, {"site": "O2", "mean": -2.11, "tensor": [[-2.26, -0.5, -0.8], [-0.04, -1.76, -0.63], [-0.18, -0.87, -2.3]]}, {"site": "O3", "mean": -2.15, "tensor": [[-2.56, -0.26, -0.24], [0.39, -1.69, 0.2], [-0.36, 0.06, -2.19]]}, {"site": "O4", "mean": -2.25, "tensor": [[-1.22, 0.18, -0.38], [0.31, -3.25, 0.24], [-0.57, 0.77, -2.3]]}, {"site": "O5", "mean": -2.21, "tensor": [[-1.37, -0.06, 0.17], [0.57, -2.63, -1.26], [0.64, -1.08, -2.62]]}], "infrared_active_frequencies_cm-1": [31, 69, 69, 75, 79, 97, 98, 123, 132, 140, 140, 144, 146, 152, 153, 164, 172, 175, 181, 197, 200, 203, 207, 218, 218, 243, 247, 265, 270, 283, 308, 315, 323, 332, 336, 351, 379, 385, 401, 420, 439, 473, 475, 508, 510, 516, 522, 573, 579, 593, 595, 595, 618, 650, 659, 661, 671, 691, 695, 706, 731], "permittivity_that_each_adds": [0.88, 0.19, 0.02, 0.08, 0.15, 0.25, 0.97, 0.25, 0.0, 0.44, 0.02, 0.73, 0.01, 2.39, 0.03, 0.02, 0.15, 0.11, 0.07, 0.05, 0.02, 0.02, 0.0, 0.01, 0.03, 0.17, 0.34, 0.11, 0.04, 0.18, 0.15, 0.04, 0.02, 0.15, 0.04, 0.0, 0.3, 0.1, 0.03, 0.42, 0.01, 0.57, 0.54, 0.01, 0.02, 0.0, 0.0, 0.26, 0.31, 0.0, 0.11, 0.12, 0.05, 0.0, 0.02, 0.0, 0.03, 0.0, 0.04, 0.01, 0.0], "other_optical_frequencies_cm-1": [28, 42, 46, 50, 58, 64, 66, 67, 69, 78, 89, 92, 95, 98, 99, 110, 123, 124, 124, 125, 129, 135, 139, 139, 141, 149, 150, 151, 157, 160, 168, 173, 177, 177, 182, 183, 184, 198, 206, 212, 217, 222, 228, 237, 246, 249, 249, 256, 261, 285, 286, 287, 295, 298, 307, 308, 323, 325, 328, 329, 334, 335, 347, 347, 356, 378, 378, 388, 389, 397, 426, 426, 466, 488, 489, 492, 495, 495, 497, 503, 527, 531, 567, 569, 578, 583, 589, 591, 592, 614, 615, 622, 623, 661, 666, 668, 671, 688, 688, 698, 698, 699, 703, 730], "highest_polar_longitudinal_frequency_cm-1": 736}, "structure": {"cell": {"a": 8.151, "b": 18.334, "c": 5.483}, "sites": [["In", "8d", 0.1872, 0.0632, 0.2065], ["Te", "4c", 0.1535, 0.25, 0.272], ["Te", "8d", 0.1354, 0.6303, 0.1854], ["O", "4c", 0.3552, 0.25, 0.4461], ["O", "8d", 0.065, 0.572, 0.9087], ["O", "8d", 0.1534, 0.1242, 0.5417], ["O", "8d", 0.1772, 0.5414, 0.3757], ["O", "8d", 0.2087, 0.1734, 0.0513]], "relaxed_in": "r²SCAN", "starting_structure": "a calculated one from the Materials Project"}, "ground_state": {"method": "r²SCAN", "program": "dft", "energy_above_hull_meV_per_atom": 0, "magnetic_order": "none"}, "notes_on_the_results": {"notes": ["The k-mesh may be coarse for the vibrations. It wasn't refined further, since a small error in their forces would change the static permittivity by under 4%.", "Of the 11.0 that the ions add to the mean permittivity, 2.39 comes from the vibration at 152 cm⁻¹ (kinetic energy 65% O and 29% In) and 0.97 from that at 98 cm⁻¹ (63% Te, 20% In and 17% O). The lowest vibration that adds 0.1 or more is at 31 cm⁻¹ (42% In, 36% Te and 22% O), and adds 0.88. The polar vibrations' mean frequency, weighted by what each adds and taken over inverse squares, is 91 cm⁻¹.", "The lowest optical vibration's kinetic energy is 41% Te, 37% In and 21% O, and the highest one's 92% O.", "The structure's symmetry forbids piezoelectricity."]}, "run_times": {"this_property": ["r²SCAN DFPT Γ-point phonons, permittivity and Born charges with their ground state (56 atoms, 12 k-points, further k-points of its own for the field's response): 4.3 min on 16 vCPUs (AMD EPYC)."]}}